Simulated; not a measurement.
{"formula": "AgZnF3", "space_group": "R-3", "property": "vacancy", "of": {"defect": "F vacancy", "charge": 0}, "method": {"name": "r²SCAN supercell, relaxed in a fixed cell", "program": "dft", "known_error": "In 25 pure metals the vacancy's energy was 0.3 eV from the measured one on average and up to 1.1 eV off, and five vacancies other than O's in compounds with a gap were 0.2 to 1.1 eV too low; no alloy or metallic compound was checked, and of magnetic compounds only two oxides, whose O vacancies were 0.3 and 0.9 eV too high."}, "notes": ["It is in a supercell of 80 atoms that repeats every 10.8 Å.", "In the compound the chemical potential of F is at most its element's, and wherever it is lower, the vacancy costs less by as much.", "This functional tends to spread electrons that may really be localised, with a distortion and a deep level, and no starting structure was made to localise a single one.", "Only the neutral defect was calculated, though in a crystal with a gap a charged one may cost less.", "The remaining notes are on the crystal's structure and ground state.", "r²SCAN puts Cu's and Ag's filled d levels too high, so such a compound's gap is typically 1 to 2 eV too narrow, and can close."], "caution": "Some of these results are doubtful; see the notes after them.", "values": {"formation_energy_with_its_atom_put_in_its_element_eV": 4.4, "the_same_with_no_atom_moved_eV": 4.88, "element_as": "F₂ molecules", "change_of_net_moment_muB": null}, "structure": {"cell": {"a": 5.384, "c": 16.433}, "sites": [["Ag", "6c", 0, 0, 0.1438], ["Zn", "6c", 0, 0, 0.3402], ["F", "18f", 0.01, 0.3873, 0.9305]], "relaxed_in": "r²SCAN", "starting_structure": "a calculated one from the Alexandria database"}, "ground_state": {"method": "r²SCAN", "program": "dft", "energy_above_hull_meV_per_atom": 27, "magnetic_order": "none"}, "notes_on_the_results": {"notes": ["Relaxing moves the nearest atoms: 2 Zn by 0.18 Å outwards on average; 1 Ag by 0.55 Å inwards. The only distance that shortens by 0.4 Å or more, to under 3.6 Å, is Ag–F, from 3.54 to 3.12 Å.", "It has a moment of 0.42 μB. This cell's electrons don't divide between the spins in whole numbers, as a lone defect's would, so its moment is unsure. The crystal's gap in r²SCAN is 1.82 eV, and the vacancy leaves 1.0 electrons in the conduction band or near it. Electrons or holes crowd the band of so small a cell, and an estimate of that, 0.08 eV, has been taken off the energy. Even so, the vacancy's energy can lie 0.5 eV from a lone one's.", "A learned potential (PET-OMat) gave DFT its first guess. It also pushed the atoms around this vacancy to look for other minima, and the lowest that it reached in that way led DFT to the same energy as another starting structure. From the undistorted crystal, DFT reached the same energy.", "The remaining notes are on the crystal's structure and ground state.", "The crystal lies 27 meV per atom above another structure of this formula, one built by analogy in space group R-3c."]}, "run_times": {"this_property": ["The learned potential PET-OMat, relaxations of a supercell with a vacancy (79 atoms, 1 defect position): 70 s on 16 vCPUs (Intel Xeon).", "r²SCAN relaxation in a fixed cell, 7 runs (9 k-points): from 41 s (79 atoms, 6 steps) to 1.7 min (79 atoms, 14 steps) on 16 vCPUs (AMD EPYC), summing to 7.0 min.", "r²SCAN single point, 9 runs (79 atoms, spin-polarised): from 46 s to 1.8 min (both of those: 9 k-points) on 16 vCPUs (AMD EPYC), summing to 9.9 min.", "r²SCAN single point, 2 runs (10 atoms): 5 s (72 k-points) and 6 s (128 k-points) on 4 vCPUs (AMD EPYC).", "Together these used 4.8 vCPU-hours.", "Its runs, timed or not, include those on the perfect crystal, but not any shared ones behind its element's energy."]}}